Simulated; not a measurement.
{"formula": "Ca6N2Se3", "space_group": "R-3c", "property": "electric field gradients and quadrupole couplings", "method": {"name": "r²SCAN", "program": "dft", "known_error": "In our tests on 74 crystals, 83 quadrupole couplings of various elements lay typically 10% from the measured ones, and within 25% four times in five, though small ones can be far off."}, "notes": ["The gradients are for atoms at rest. Vzz is the tensor's principal value of largest size. A coupling is the size of eQVzz/h, for the isotope's tabulated quadrupole moment Q (Stone, IAEA, INDC(NDS)-0833, 2021). A site's number counts its element's sites in the structure's order.", "The remaining notes are on the crystal's structure and ground state.", "The gap in r²SCAN is typically 20 to 30% too narrow, by our tests."], "values": {"sites": {"Ca": {"Vzz_1e21_V_per_m2": 4.6, "asymmetry": 0.58, "isotope": "43Ca", "quadrupole_coupling_size_MHz": 4.54, "highest_NQR_line_MHz": 0.939}, "N1": {"Vzz_1e21_V_per_m2": -2.39, "asymmetry": 0.0, "Vzz_axis": "along c", "isotope": "14N", "quadrupole_coupling_size_MHz": 1.18, "highest_NQR_line_MHz": 0.884}, "N2": {"Vzz_1e21_V_per_m2": -1.61, "asymmetry": 0.0, "Vzz_axis": "along c", "isotope": "14N", "quadrupole_coupling_size_MHz": 0.794, "highest_NQR_line_MHz": 0.595}, "Se": {"Vzz_1e21_V_per_m2": -2.58, "asymmetry": 0.64}}}, "structure": {"cell": {"a": 11.372, "c": 12.855}, "sites": [["Ca", "36f", 0.0219, 0.1667, 0.3822], ["N", "6a", 0, 0, 0.25], ["N", "6b", 0, 0, 0], ["Se", "18e", 0.3741, 0, 0.25]], "relaxed_in": "r²SCAN", "starting_structure": "a guess, made by putting other elements into another crystal's structure, and relaxing or resizing it with learned potentials"}, "ground_state": {"method": "r²SCAN", "program": "dft", "energy_above_hull_meV_per_atom": 0, "magnetic_order": "none"}, "notes_on_the_results": {"notes": ["By Löwdin's projections, N1's p orbital along the axis of Vzz holds 1.48 electrons, and the two across it 1.44 each on average; N2's p orbital along the axis of Vzz holds 1.46 electrons, and the two across it 1.43 each on average. These counts move charge from anions to cations, so they compare only between sites with like neighbours, and to about 0.03 electron. In our tests an imbalance of under 0.2 electron followed the gradient poorly."]}, "run_times": {"this_property": ["r²SCAN single point with electric field gradients (22 atoms, 108 k-points): 14 s on 4 vCPUs (AMD EPYC).", "r²SCAN single point (22 atoms, 108 k-points): 23 s on 4 vCPUs (AMD EPYC).", "Together these used 2.5 vCPU-minutes."]}}